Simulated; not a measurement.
{"formula": "Rb2SiBrCl5", "space_group": "I4mm", "property": "relaxed structure and formation energy", "method": {"name": "r²SCAN+rVV10", "program": "dft"}, "notes": ["A learned potential took the relaxation's first steps, and DFT finished it. No distortion of lower symmetry was looked for, except any that an order of spins or orbitals brings, so the crystal may be unstable against one.", "The hull is built from a list of measured and predicted phases of these elements, in the same method. Most of those were relaxed by a learned potential and then loosely by DFT, which in a few left the potential's cell as it was.", "A label such as Cl1 counts that element's sites, in the structure's order.", "The formation energy is relative to bcc Rb, diamond Si, solid Br₂ and Cl₂ molecules.", "Our list of phases has no other structure of this formula, so none was compared.", "The gap of a halide in r²SCAN+rVV10 is typically 25 to 35% too narrow, by our tests."], "values": {"formation_energy_eV_per_atom": -1.768, "energy_above_hull_meV_per_atom": 18, "cohesive_energy_eV_per_atom": 3.38, "band_gap_eV": 3.02, "gap_is_direct": true, "least_direct_gap_eV": 3.02, "density_g_per_cm3": 3.17, "volume_Å3_per_atom": 26.52, "magnetic_order": "none", "dimensions_of_bonding": 3, "is_polar": true, "nearest_neighbours_Å": {"Si–Cl": 2.22, "Si–Br": 2.43, "Rb–Br": 3.49}, "neighbours": {"Rb": "2 Br at 3.49 Å and 10 Cl at 3.49 Å [RbBr₂Cl₁₀ cuboctahedron]", "Si": "5 Cl at 2.22 Å and 1 Br at 2.43 Å [SiCl₅Br octahedron]", "Br": "1 Si at 2.43 Å and 4 Rb at 3.49 Å", "Cl1": "1 Si at 2.22 Å and 4 Rb at 3.49 Å", "Cl2": "1 Si at 2.22 Å and 4 Rb at 3.49 Å"}, "lowest_mixture_of_other_formulas": [{"formula": "Rb2SiCl6", "space_group": "Fm-3m", "share_of_atoms": 0.5, "formation_energy_eV_per_atom": -1.857, "structure_is_by_analogy": true}, {"formula": "SiCl4", "space_group": "P2_1/c", "share_of_atoms": 0.278, "formation_energy_eV_per_atom": -1.5, "structure_is_from": "the Materials Project"}, {"formula": "RbBr", "space_group": "Pm-3m", "share_of_atoms": 0.222, "formation_energy_eV_per_atom": -1.985, "structure_is_from": "the Materials Project"}], "energy_above_that_mixture_meV_per_atom": 18}, "structure": {"cell": {"a": 6.971, "c": 9.826}, "sites": [["Rb", "4b", 0, 0.5, 0], ["Si", "2a", 0, 0, 0.2477], ["Br", "2a", 0, 0, 0.4947], ["Cl", "2a", 0, 0, 0.0217], ["Cl", "8c", 0.2256, 0.2256, 0.2497]], "relaxed_in": "r²SCAN+rVV10", "before_relaxation": {"source": "a calculated one from the Alexandria database", "space_group": "I4mm", "cell": {"a": 7.246, "c": 10.215}, "sites": [["Rb", "4b", 0, 0.5, 0], ["Si", "2a", 0, 0, 0.2471], ["Br", "2a", 0, 0, 0.4878], ["Cl", "2a", 0, 0, 0.0286], ["Cl", "8c", 0.2184, 0.2184, 0.2493]]}}, "notes_on_the_results": {"notes": ["The RbBr in the mixture lies 3 meV per atom below its usual form, which is in space group Fm-3m (COD 9009737).", "No moments survive from a start with parallel spins.", "The band gap is direct, at Γ."], "on_the_method": {"known_error": "On compounds with a large volume per atom in our tests, it missed measured formation enthalpies by 0.06 eV per atom and volumes by 1.7% on average. Its competing phases and elements may have used any of our builds. Put on one zero, their energies agreed within 0.13 meV per atom in nine of ten, but about one magnetic run in fifty ended in another state."}}, "run_times": {"relaxation_and_ground_state": ["The learned potential PET-MAD, first guess at the structure, which DFT may not use (9 atoms): 12 s on 4 vCPUs (Intel Xeon).", "r²SCAN+rVV10 single point, 2 runs (9 atoms): 14 s (192 k-points) and 17 s (75 k-points, spin-polarised) on 4 vCPUs (Intel Xeon).", "r²SCAN+rVV10 relaxation (9 atoms, 75 k-points, 6 steps): 18 s on 4 vCPUs (Intel Xeon).", "r²SCAN+rVV10 single point with band energies, 2 runs (9 atoms, 75 k-points): 8 s (bands at 3 k-points) and 15 s (bands at 34 k-points) on 4 vCPUs (Intel Xeon).", "Together these used 5.6 vCPU-minutes."]}}